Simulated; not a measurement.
{"formula": "K2Hf3OF12", "space_group": "R-3m", "property": "phonon spectrum", "method": {"name": "harmonic phonons by finite displacements in r²SCAN", "program": "The DFT code for the forces and phonopy 4.13 for the interpolation, with our own scripts for the force constants and sums", "known_error": "In our tests of r²SCAN on insulators without moments, the highest optical frequency at Γ, without any longitudinal shift, was typically 1.3% from the measured one (91 crystals) and the entropy at 298 K 1.2% (62), with nine in ten within about 6 and 4%, but one soft polar mode was 30% too low."}, "notes": ["The force constants are from frozen waves at 4 distinct wavevectors, on a superlattice that is at least 15 Å across.", "The LO–TO splitting is from Born charges and ε∞ found by perturbation theory with r²SCAN.", "The optical frequencies at Γ are without the shift of the longitudinal modes.", "The sums over the modes are given whether or not the crystal survives to each temperature, and leave out anharmonicity and thermal expansion.", "An instability between the calculated wavevectors could be missed, as could a weak one to a uniform strain.", "The Debye temperature is that of a Debye spectrum with the same mean frequency, and can lie far from the usual one, which rests on the sound waves.", "The dispersion's lines are in the reciprocal axes of the conventional cell, and run from Γ up to the wave that doubles the primitive cell. A point with * is interpolated, which is least sure for the lowest branches, and can make a real mode imaginary. At ζ = 0 the longitudinal modes have their shift for that direction. Only the lowest and the highest modes are listed, and … stands for the rest.", "Wavevectors q are in the reciprocal axes of the conventional cell.", "The values leave out spin–orbit coupling.", "The remaining notes are on the crystal's structure and ground state.", "The gap of a halide in r²SCAN is typically 25 to 35% too narrow, by our tests."], "values": {"has_imaginary_modes": false, "highest_frequency_cm-1": 701, "optical_frequencies_at_gamma_cm-1": [57, 59, 59, 78, 78, 88, 88, 88, 91, 91, 105, 111, 121, 121, 126, 126, 127, 131, 131, 140, 140, 140, 143, 143, 145, 151, 158, 162, 162, 165, 165, 165, 184, 187, 187, 187, 189, 189, 199, 199, 206, 211, 211, 213, 222, 222, 222, 225, 225, 256, 256, 266, 267, 267, 288, 288, 290, 297, 297, 298, 300, 302, 313, 328, 328, 334, 334, 336, 336, 341, 341, 342, 359, 360, 361, 361, 383, 390, 390, 407, 407, 416, 416, 418, 419, 422, 439, 459, 459, 463, 475, 475, 499, 499, 526, 526, 526, 530, 530, 545, 569, 682, 682, 687, 687], "highest_longitudinal_frequency_at_gamma_cm-1": 700, "frequencies_at_zone_boundary_cm-1": {"q = (0, 0, 3/2)": [27, 27, 41, 52, 52, 58, 76, 76, 76, 76, 87, 106, 108, 108, 113, 113, 113, 127, 128, 129, 129, 134, 134, 140, 140, 144, 144, 152, 161, 162, 162, 165, 165, 174, 175, 176, 179, 189, 189, 189, 189, 195, 195, 203, 209, 209, 215, 219, 219, 228, 228, 234, 256, 256, 264, 264, 265, 288, 288, 290, 299, 299, 300, 300, 314, 317, 328, 328, 334, 336, 336, 340, 341, 341, 346, 360, 361, 363, 363, 385, 390, 390, 406, 406, 416, 416, 418, 419, 423, 439, 463, 463, 468, 468, 500, 500, 527, 528, 528, 529, 529, 531, 570, 580, 682, 682, 687, 687], "q = (0, 1/2, 1)": [50, 50, 50, 54, 72, 77, 83, 84, 90, 94, 97, 103, 104, 106, 110, 115, 115, 127, 127, 130, 132, 134, 139, 141, 146, 149, 149, 150, 160, 160, 162, 164, 171, 173, 179, 180, 181, 187, 188, 191, 192, 194, 197, 202, 209, 215, 219, 219, 219, 225, 230, 238, 248, 254, 259, 261, 268, 280, 287, 287, 291, 292, 298, 304, 304, 318, 319, 322, 330, 333, 342, 346, 351, 352, 358, 362, 368, 374, 378, 381, 381, 387, 409, 410, 411, 412, 421, 424, 428, 429, 446, 464, 468, 491, 500, 503, 512, 512, 518, 526, 529, 532, 570, 576, 685, 692, 692, 701], "q = (1/2, 0, 1/2)": [53, 53, 53, 58, 68, 69, 84, 85, 87, 93, 94, 105, 105, 108, 110, 114, 121, 123, 127, 131, 136, 136, 140, 140, 142, 148, 152, 152, 153, 159, 166, 168, 168, 173, 175, 182, 182, 185, 186, 189, 191, 197, 198, 205, 211, 212, 215, 219, 222, 225, 225, 246, 247, 252, 261, 263, 274, 277, 283, 286, 292, 292, 293, 304, 304, 319, 321, 322, 331, 333, 341, 345, 351, 352, 357, 362, 364, 374, 379, 379, 382, 385, 410, 411, 411, 421, 422, 424, 429, 438, 439, 458, 477, 479, 500, 506, 509, 513, 519, 524, 529, 533, 569, 577, 685, 691, 696, 698]}, "dispersion_cm-1": {"(ζ, 0, 0)": {"ζ = 0": [0, 0, 0, 57, 59, 59, 78, 82, 88, 88, 88, 91, 91, 105, 111, 121, 121, 126, 127, 128, "…", 559, 569, 682, 687, 687, 700], "ζ = 3/4*": [36, 42, 55, 59, 68, 73, 74, 82, 83, 87, 88, 95, 97, 104, 112, "…", 579, 683, 689, 692, 693], "ζ = 3/2": [50, 50, 50, 54, 72, 77, 83, 84, 90, 94, 97, 103, 104, 106, 110, "…", 576, 685, 692, 692, 701]}, "(ζ, ζ, 0)": {"ζ = 0": [0, 0, 0, 57, 59, 59, 78, 82, 88, 88, 88, 91, 91, 105, 111, 121, 121, 126, 127, 128, "…", 559, 569, 682, 687, 687, 700], "ζ = 1/3*": [52, 56, 57, 63, 79, 83, 85, 85, 85, 92, 93, 101, 103, 107, 111, "…", 574, 689, 690, 692, 700], "ζ = 1/2": [50, 50, 50, 54, 72, 77, 83, 84, 90, 94, 97, 103, 104, 106, 110, "…", 576, 685, 692, 692, 701]}, "(0, 0, ζ)": {"ζ = 0": [0, 0, 0, 59, 59, 61, 78, 78, 88, 88, 88, 91, 91, 105, 112, 121, 121, 126, 126, 127, 131, 131, 140, 140, 143, 143, "…", 532, 569, 582, 682, 682, 687, 687], "ζ = 3/4*": [18, 18, 29, 55, 55, 59, 77, 77, 80, 80, 88, 101, 101, 106, 112, 116, 116, 127, 129, 129, 133, 133, 136, "…", 532, 569, 581, 682, 682, 687, 687], "ζ = 3/2": [27, 27, 41, 52, 52, 58, 76, 76, 76, 76, 87, 106, 108, 108, 113, 113, 113, 127, 128, 129, 129, 134, 134, "…", 531, 570, 580, 682, 682, 687, 687]}}, "density_of_states": {"bin_width_cm-1": 40, "percent_of_modes": [1, 5, 10, 11, 12, 8, 5, 9, 8, 6, 8, 3, 5, 4, 2, 0, 0, 4]}, "mean_frequency_cm-1": 282, "mean_frequency_by_element_cm-1": {"K": 119, "Hf": 174, "O": 528, "F": 316}, "debye_temperature_of_the_mean_frequency_K": 542, "widest_gap_cm-1": 100, "branch_groups": [{"branches": 104, "range_cm-1": [0, 582], "kinetic_energy_percent": {"F": 69, "Hf": 17, "K": 12}}, {"branches": 4, "range_cm-1": [682, 701], "kinetic_energy_percent": {"O": 81, "F": 18}}], "zero_point_energy_meV_per_atom": 52.5, "vibrational_free_energy_meV_per_atom": {"50 K": 52, "100 K": 50, "200 K": 38, "298 K": 17, "600 K": -85, "1000 K": -278}, "vibrational_entropy_J_per_K_mol_atoms": {"50 K": 2.0, "100 K": 6.7, "200 K": 16.4, "298 K": 24.1, "600 K": 39.9, "1000 K": 52.3}, "isochoric_heat_capacity_J_per_K_mol_atoms": {"50 K": 4.1, "100 K": 10.2, "200 K": 17.6, "298 K": 20.9, "600 K": 23.8, "1000 K": 24.5}, "isochoric_specific_heat_at_298_K_J_per_g_K": 0.438, "mean_on_site_force_constant_N_per_m": {"K": 38, "Hf": 453, "O": 298, "F": 132}, "rms_displacement_along_one_axis_at_298_K_Å": {"K": 0.143, "Hf": 0.068, "O": 0.08, "F": 0.103}, "rms_displacement_along_one_axis_at_0_K_Å": {"K": 0.065, "Hf": 0.028, "O": 0.051, "F": 0.06}, "rms_displacement_by_axis_at_298_K_Å": {"K": {"c": 0.159, "perpendicular to c": 0.135}, "Hf": {"c": 0.078, "perpendicular to c": 0.063}, "O": {"c": 0.101, "perpendicular to c": 0.067}, "F": {"c": 0.107, "perpendicular to c": 0.101}}}, "structure": {"cell": {"a": 7.648, "c": 28.713}, "sites": [["K", "3a", 0, 0, 0], ["K", "3b", 0, 0, 0.5], ["K", "6c", 0, 0, 0.1378], ["Hf", "18h", 0.1513, 0.8487, 0.2711], ["O", "6c", 0, 0, 0.2862], ["F", "18f", 0.3493, 0, 0], ["F", "18h", 0.1118, 0.8882, 0.5921], ["F", "18h", 0.1445, 0.8555, 0.2023], ["F", "18h", 0.1619, 0.8381, 0.9233]], "relaxed_in": "r²SCAN", "starting_structure": "a measured one from the Crystallography Open Database"}, "ground_state": {"method": "r²SCAN", "program": "dft", "energy_above_hull_meV_per_atom": 0, "magnetic_order": "none"}, "notes_on_the_results": {"notes": ["The zone's boundary is listed only where a wave doubles the cell. The softest mode there has 68% of its kinetic energy on Hf and 27% on F, and moves the atoms mostly perpendicular to c."]}, "run_times": {"this_property": ["r²SCAN single point (36 atoms, 32 k-points): 23 s on 4 vCPUs (AMD EPYC).", "r²SCAN single point, 105 runs: from 15 s (36 atoms, 32 k-points) to 83 s (72 atoms, 16 k-points) on 16 vCPUs, summing to 68 min.", "r²SCAN DFPT permittivity and Born charges with their ground state (36 atoms, 25 k-points, further k-points of its own for the field's response): 21 s on 16 vCPUs (AMD EPYC).", "phonopy, phonon spectrum and thermal properties from given force constants (36 atoms): 21 s on 4 vCPUs (Intel Xeon).", "phonopy, phonon density of states from given force constants (36 atoms): 7 s on 4 vCPUs (Intel Xeon).", "phonopy, phonon dispersion from given force constants (36 atoms): 3 s on 4 vCPUs (Intel Xeon).", "Together these used 18 vCPU-hours."]}}